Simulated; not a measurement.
{"formula": "Ti4CuInN2", "space_group": "P-6m2", "property": "Bader charges", "method": {"name": "r²SCAN, with Bader's analysis of the density", "program": "our DFT code", "known_error": "In our tests on over 100 crystals, our DFT code's and VASP's mean charges of an element differed by 0.01 e in the median, and by about 0.3 e at most, in perchlorates, where our DFT code's match a calculation with all the electrons."}, "notes": ["Sites are numbered by element in the order of the structure's list, and are given only where an element's atoms differ by 0.05 e or more.", "A Bader charge is not an oxidation state: in a salt it's usually smaller, and in an alloy it also counts how the atoms share the space.", "Our own script averages the atoms' charges, and gives any maximum of the density on a bond between two like atoms of a non-metal or metalloid to those atoms.", "Electrons between the atoms, as in an electride, count as an atom's unless the density has a maximum there."], "structure": {"cell": {"a": 3.028, "c": 13.449}, "sites": [["Ti", "2g", 0, 0, 0.3215], ["Ti", "2h", "1/3", "2/3", 0.1531], ["Cu", "1a", 0, 0, 0], ["In", "1d", "1/3", "2/3", 0.5], ["N", "2i", "2/3", "1/3", 0.2379]], "relaxed_in": "r²SCAN", "starting_structure": "a calculated one from the Open Quantum Materials Database"}, "values": {"mean_charges_e": {"Ti": 1.45, "Cu": -1.09, "In": -0.85, "N": -1.92}, "charges_of_unlike_sites_e": {"Ti1": 1.4, "Ti2": 1.5}, "mean_basin_volumes_Å3": {"Ti": 10.0, "Cu": 19.6, "In": 24.0, "N": 11.5}}, "ground_state": {"method": "r²SCAN", "program": "our DFT code", "energy_above_hull_meV_per_atom": 62, "magnetic_order": "none"}, "run_times": {"this_property": ["Our DFT code, r²SCAN single point with Bader charges (8 atoms, 1,024 k-points): 19 s on 4 vCPUs (AMD EPYC)."]}}